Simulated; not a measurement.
{"formula": "MnFeRhGa", "space_group": "P-4m2", "property": "relaxed structure and formation energy", "method": {"name": "r²SCAN", "program": "dft", "known_error": "On magnetic metals in our tests, it missed measured formation enthalpies by 0.08 eV per atom and volumes by 2% on average. Its competing phases and elements may have used any of our builds. Put on one zero, their energies agreed within 0.13 meV per atom in nine of ten, but about one magnetic run in fifty ended in another state."}, "notes": ["A learned potential took the relaxation's first steps, and DFT finished it. No distortion of lower symmetry was looked for, except any that an order of spins or orbitals brings, so the crystal may be unstable against one.", "The hull is built from a list of measured and predicted phases of these elements, in the same method. Most of those were relaxed by a learned potential and then loosely by DFT, which in a few left the potential's cell as it was.", "In our tests the cohesive energies of 22 transition metals missed by 0.4 eV per atom on average, and a compound carries its elements' errors in proportion.", "The states at the Fermi level are averaged over about 0.1 eV.", "A label such as Mn1 counts that element's sites, in the structure's order.", "Our list of phases has no other structure of this formula, so none was compared.", "r²SCAN puts the magnetic metals Cr, Fe and Co too low in energy beside many of their compounds, so one that has been made can seem unstable, most of all where that element is among its competing phases. In our tests, the formation energies of CoSb, Co₂P, Zr₂Co, HfCo₂, FeGe, FeSi and Cr₃Si lay about 0.1 to 0.2 eV per atom above measured ones, but those of Pt's alloys with Cr or Fe (CrPt₃, FePt, FePt₃ and Fe₃Pt) lay about as far below.", "r²SCAN can give a metal moments that are too large, or that the real one lacks, and can choose the wrong order."], "structure": {"cell": {"a": 3.979, "c": 6.704}, "sites": [["Mn", "1a", 0, 0, 0], ["Mn", "1c", 0.5, 0.5, 0.5], ["Fe", "2g", 0, 0.5, 0.2445], ["Rh", "2g", 0, 0.5, 0.7461], ["Ga", "1b", 0.5, 0.5, 0], ["Ga", "1d", 0, 0, 0.5]], "relaxed_in": "r²SCAN", "before_relaxation": {"source": "a calculated one from the Alexandria database", "space_group": "F-43m", "cell": {"a": 5.898}, "sites": [["Mn", "4a", 0, 0, 0], ["Fe", "4c", 0.25, 0.25, 0.25], ["Rh", "4d", 0.75, 0.75, 0.75], ["Ga", "4b", 0.5, 0.5, 0.5]]}}, "values": {"formation_energy_eV_per_atom": -0.315, "energy_above_hull_meV_per_atom": 104, "cohesive_energy_eV_per_atom": 4.36, "band_gap_eV": 0.0, "states_at_fermi_level_per_eV_per_atom": 0.55, "unenhanced_sommerfeld_coefficient_mJ_per_K2_per_mol_of_atoms": 1.31, "density_g_per_cm3": 8.87, "volume_Å3_per_atom": 13.27, "magnetic_order": "ferrimagnetic", "kind_of_order_is_decided_in_this_method": true, "net_moment_μB_per_formula_unit": 2.2, "dimensions_of_bonding": 3, "is_polar": false, "nearest_neighbours_Å": {"Fe–Ga": 2.58, "Mn–Fe": 2.58, "Mn–Rh": 2.58, "Rh–Ga": 2.58}, "neighbours": {"Mn1": "4 Fe at 2.58 Å, 4 Rh at 2.62 Å and 4 Ga at 2.81 Å [cuboctahedron]", "Mn2": "4 Rh at 2.58 Å, 4 Fe at 2.63 Å and 4 Ga at 2.81 Å [cuboctahedron]", "Fe": "4 Mn (2 at 2.58 and 2 at 2.63 Å), 4 Ga (2 at 2.58 and 2 at 2.63 Å) and 4 Rh at 2.81 Å [cuboctahedron]", "Rh": "4 Mn (2 at 2.58 and 2 at 2.62 Å), 4 Ga (2 at 2.58 and 2 at 2.62 Å) and 4 Fe at 2.81 Å [cuboctahedron]", "Ga1": "4 Fe at 2.58 Å, 4 Rh at 2.62 Å and 4 Mn at 2.81 Å [cuboctahedron]", "Ga2": "4 Rh at 2.58 Å, 4 Fe at 2.63 Å and 4 Mn at 2.81 Å [cuboctahedron]"}, "shortest_distances_of_other_pairs_Å": {"Mn–Mn": 3.98, "Fe–Fe": 3.98, "Rh–Rh": 3.98, "Ga–Ga": 3.98}, "lowest_mixture_of_other_formulas": [{"formula": "MnRh3Ga2", "space_group": "P-3m1", "share_of_atoms": 0.471, "formation_energy_eV_per_atom": -0.729, "structure_is_by_analogy": true}, {"formula": "Fe5Ga", "space_group": "C2/m", "share_of_atoms": 0.3, "formation_energy_eV_per_atom": -0.09, "structure_is_by_analogy": true}, {"formula": "Mn3Ga", "space_group": "I4/mmm", "share_of_atoms": 0.171, "formation_energy_eV_per_atom": -0.172, "structure_is_from": "the Materials Project"}, {"formula": "Mn3Rh", "space_group": "Pm-3m", "share_of_atoms": 0.057, "formation_energy_eV_per_atom": -0.331, "structure_is_from": "the Materials Project"}], "energy_above_that_mixture_meV_per_atom": 104}, "notes_on_the_results": {"notes": ["The crystal's structure is within 0.1 Å of space group I-4m2.", "The crystal's relaxation began in space group F-43m with 4 atoms in the primitive cell, and didn't keep that symmetry.", "The formation energy is relative to antiferromagnetic δ-Mn (lower in r²SCAN than its usual form), ferromagnetic bcc Fe, fcc Rh and α-Ga."]}, "run_times": {"relaxation_and_ground_state": ["The learned potential PET-OMat, first guess at the structure, which DFT may not use (4 atoms): 7 s on 4 vCPUs (AMD EPYC).", "r²SCAN single point, 7 runs (spin-polarised): from 4 s (4 atoms, 6×6×6 k-mesh) to 7.1 min (16 atoms, 6×6×6 k-mesh, light settings) on 4 vCPUs, summing to 13 min.", "r²SCAN relaxation (4 atoms, 9×9×9 k-mesh, spin-polarised, 6 steps): 27 s on 4 vCPUs (AMD EPYC).", "r²SCAN relaxation (4 atoms, 16×16×16 k-mesh, spin-polarised, 4 steps): 27 s on 16 vCPUs (AMD EPYC).", "r²SCAN single point, 8 runs (spin-polarised): from 10 s (8 atoms, 432 k-points, light settings) to 85 s (8 atoms, 810 k-points) on 4 vCPUs, summing to 4.2 min.", "r²SCAN single point, 7 runs (spin-polarised): from 9 s (16 atoms, 216 k-points, light settings) to 2.4 min (16 atoms, 1,024 k-points) on 16 vCPUs, summing to 5.3 min.", "r²SCAN relaxation, 6 runs (spin-polarised): from 13 s (8 atoms, 392 k-points, 5 steps) to 2.0 min (16 atoms, 192 k-points, 9 steps) on 16 vCPUs (Intel Xeon), summing to 6.6 min.", "r²SCAN single point with band energies (8 atoms, 810 k-points, bands at 205 k-points, spin-polarised): 47 s on 16 vCPUs (Intel Xeon).", "Together these used 4.7 vCPU-hours."]}}